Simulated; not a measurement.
{"formula": "Ta3Nb4Pd", "space_group": "Pmmm", "property": "relaxed structure and formation energy", "method": {"name": "r²SCAN", "program": "dft", "known_error": "On alloys and other crystals with few anions or none in our tests, it missed measured formation enthalpies by 0.05 eV per atom and volumes by 1.5% on average. Its competing phases and elements may have used any of our builds. Put on one zero, their energies agreed within 0.13 meV per atom in nine of ten, but about one magnetic run in fifty ended in another state."}, "notes": ["A learned potential took the relaxation's first steps, and DFT finished it. No distortion of lower symmetry was looked for, except any that an order of spins or orbitals brings, so the crystal may be unstable against one.", "The values with spin–orbit coupling rest on a further run, with no atom moved. All the others leave it out.", "The hull is built from a list of measured and predicted phases of these elements, in the same method. Most of those were relaxed by a learned potential and then loosely by DFT, which in a few left the potential's cell as it was.", "In our tests the cohesive energies of 22 transition metals missed by 0.4 eV per atom on average, and a compound carries its elements' errors in proportion.", "The states at the Fermi level are averaged over about 0.1 eV.", "A label such as Ta1 counts that element's sites, in the structure's order.", "The formation energy is relative to bcc Ta, bcc Nb and fcc Pd (ferromagnetic in r²SCAN, unlike the real metal; the moments lower that metal by about 10 meV per Pd atom).", "Our list of phases has no other structure of this formula, so none was compared."], "values": {"formation_energy_eV_per_atom": -0.059, "energy_above_hull_meV_per_atom": 58, "cohesive_energy_eV_per_atom": 6.77, "band_gap_eV": 0.0, "states_at_fermi_level_per_eV_per_atom": 0.89, "unenhanced_sommerfeld_coefficient_mJ_per_K2_per_mol_of_atoms": 2.09, "density_g_per_cm3": 12.04, "volume_Å3_per_atom": 17.61, "magnetic_order": "none", "formation_energy_with_spin_orbit_eV_per_atom": -0.061, "band_gap_with_spin_orbit_eV": 0.0, "states_at_fermi_level_with_spin_orbit_per_eV_per_atom": 0.9, "dimensions_of_bonding": 3, "is_polar": false, "nearest_neighbours_Å": {"Nb–Pd": 2.78, "Ta–Nb": 2.78}, "neighbours": {"Ta1": "8 Nb (4 at 2.83 and 4 at 2.87 Å) and 6 Ta (4 at 3.28 and 2 at 3.32 Å)", "Ta2": "8 Nb (2 at 2.78, 2 at 2.83 and 4 at 2.87 Å), 2 Pd at 3.24 Å and 4 Ta (2 at 3.28 and 2 at 3.32 Å)", "Nb1": "8 Ta (4 at 2.83 and 4 at 2.87 Å) and 6 Nb (4 at 3.28 and 2 at 3.32 Å)", "Nb2": "4 Ta at 2.78 Å, 4 Pd at 2.87 Å and 6 Nb (4 at 3.24 and 2 at 3.32 Å)", "Nb3": "2 Pd at 2.78 Å, 6 Ta (2 at 2.83 and 4 at 2.87 Å) and 6 Nb (2 at 3.24, 2 at 3.28 and 2 at 3.32 Å)", "Pd": "8 Nb (4 at 2.78 and 4 at 2.87 Å) and 4 Ta at 3.24 Å"}, "shortest_distances_of_other_pairs_Å": {"Pd–Pd": 3.32}, "lowest_mixture_of_other_formulas": [{"formula": "Ta4Nb4Pd", "space_group": "I4/mmm", "share_of_atoms": 0.775, "formation_energy_eV_per_atom": -0.109, "structure_is_by_analogy": true}, {"formula": "Nb15Pd", "space_group": "Pm-3m", "share_of_atoms": 0.133, "formation_energy_eV_per_atom": -0.062, "structure_is_from": "our own calculations"}, {"formula": "TaNbPd", "space_group": "P4/nmm", "share_of_atoms": 0.092, "formation_energy_eV_per_atom": -0.266, "structure_is_from": "Alexandria"}], "energy_above_that_mixture_meV_per_atom": 58}, "structure": {"cell": {"a": 3.316, "b": 4.693, "c": 9.048}, "sites": [["Ta", "1a", 0, 0, 0], ["Ta", "2r", 0, 0.5, 0.2528], ["Nb", "1f", 0.5, 0.5, 0], ["Nb", "1h", 0.5, 0.5, 0.5], ["Nb", "2s", 0.5, 0, 0.2531], ["Pd", "1c", 0, 0, 0.5]], "relaxed_in": "r²SCAN", "before_relaxation": {"source": "a calculated one from the Alexandria database", "space_group": "Pmmm", "cell": {"a": 3.342, "b": 4.694, "c": 9.12}, "sites": [["Ta", "1a", 0, 0, 0], ["Ta", "2r", 0, 0.5, 0.2529], ["Nb", "1f", 0.5, 0.5, 0], ["Nb", "1h", 0.5, 0.5, 0.5], ["Nb", "2s", 0.5, 0, 0.2527], ["Pd", "1c", 0, 0, 0.5]]}}, "notes_on_the_results": {"notes": ["No lower state came from starting with parallel or opposed spins."]}, "run_times": {"relaxation_and_ground_state": ["The learned potential PET-MAD, first guess at the structure, which DFT may not use (8 atoms): 16 s on 4 vCPUs (Intel Xeon).", "r²SCAN single point, 20 runs (8 atoms): from 7 s (64 k-points, spin-polarised) to 37 s (240 k-points, spin-polarised, light settings) on 4 vCPUs (AMD EPYC), summing to 4.8 min.", "r²SCAN single point, 4 runs (16 atoms, spin-polarised, light settings): from 11 s (120 k-points) to 18 s (112 k-points) on 16 vCPUs, summing to 55 s.", "r²SCAN relaxation (8 atoms, 252 k-points, 6 steps): 15 s on 16 vCPUs (Intel Xeon).", "r²SCAN single point with band energies (8 atoms, 324 k-points, bands at 269 k-points): 12 s on 16 vCPUs (Intel Xeon).", "r²SCAN single point with density of states (8 atoms, 162 k-points, 1,296-point k-mesh for the density of states): 6 s on 16 vCPUs (AMD EPYC).", "r²SCAN+SOC single point with density of states (8 atoms, 162 k-points, 1,296-point k-mesh for the density of states): 48 s on 16 vCPUs (Intel Xeon).", "Together these used 56 vCPU-minutes."]}}